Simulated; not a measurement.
{"formula": "CaCO3", "space_group": "P-1", "property": "effective masses", "method": {"name": "r²SCAN without spin–orbit coupling or phonons, as the bare bands' conductivity masses, averaged over each edge's carriers at 300 K", "program": "The DFT code and BoltzTraP2 26.3.1", "known_error": "We have no test on bands as narrow as its holes', whose masses depend strongly on the functional, and whose real carriers often hop as small polarons, while in our tests the electrons' masses of 12 semiconductors were 8% off HSE06's."}, "notes": ["A carrier's mass is the harmonic mean over directions.", "The distance to the next band is the least at one k-point, among the states within 0.1 eV of the edge.", "Coordinates of k are in the reciprocal axes of the conventional cell.", "The remaining notes are on the crystal's structure and ground state.", "The gap in r²SCAN is typically 20 to 30% too narrow, by our tests."], "values": {"electron_mass_mₑ": 2.8, "electron_masses_by_direction_mₑ": {"at 17° from a": 2.3, "at 15° from b": 2.7, "at 22° from the normal to the ab plane": 4.0}, "electron_density_of_states_mass_mₑ": 4.1, "effective_density_of_conduction_states_at_300_K_per_cm3": 2.1e+20, "conduction_bottom_at": "near k = (0.12, 0.23, 0.33)", "distance_to_the_next_conduction_band_eV": 0.03, "hole_mass_mₑ": 3.0, "hole_masses_by_direction_mₑ": {"at 9° from [1−1−1]": 1.4, "at 6° from [01−1]": 3.7, "at 14° from [111]": 35}, "hole_density_of_states_mass_mₑ": 5.1, "effective_density_of_valence_states_at_300_K_per_cm3": 2.9e+20, "valence_top_at": "Γ", "distance_to_the_next_valence_band_eV": 0.15}, "structure": {"cell": {"a": 6.211, "b": 6.416, "c": 6.429, "alpha": 94.12, "beta": 105.74, "gamma": 106.44}, "sites": [["Ca", "2i", 0.0409, 0.2642, 0.3273], ["Ca", "2i", 0.4521, 0.8081, 0.222], ["C", "2i", 0.0105, 0.2408, 0.7767], ["C", "2i", 0.4795, 0.2691, 0.2649], ["O", "2i", 0.0431, 0.7717, 0.0467], ["O", "2i", 0.0837, 0.6494, 0.3629], ["O", "2i", 0.1422, 0.1372, 0.7227], ["O", "2i", 0.3802, 0.1372, 0.3802], ["O", "2i", 0.389, 0.7958, 0.8329], ["O", "2i", 0.438, 0.45, 0.2477]], "relaxed_in": "r²SCAN", "starting_structure": "a calculated one from the Materials Project"}, "ground_state": {"method": "r²SCAN", "program": "dft", "energy_above_hull_meV_per_atom": 0, "magnetic_order": "none"}, "run_times": {"this_property": ["r²SCAN single point with band energies, 5 runs (20 atoms, 48 k-points): from 13 s to 22 s (both of those: bands at 320 k-points) on 16 vCPUs (AMD EPYC), summing to 83 s.", "r²SCAN single point with band energies (20 atoms, 48 k-points, bands at 1 k-point): 12 s on 4 vCPUs (AMD EPYC).", "BoltzTraP2, band interpolation and Boltzmann transport (20 atoms, 8 bands, 642 irreducible k-points): 15 s on 4 vCPUs (Intel Xeon).", "Together these used 24 vCPU-minutes."]}}